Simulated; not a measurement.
{"formula": "PrBO3", "space_group": "Pnma", "property": "point defect", "of": {"defect": "Cr on Pr's site"}, "method": {"name": "r²SCAN supercell at one k-point, searched from several starting structures in PBEsol, corrected for its size, and set against HSE06's band edges", "program": "VASP 6.6.1, with our DFT code for the band edges and the permittivity, and pydefect 0.10.1 for the correction", "known_error": "Twenty-nine levels of Ti to Cu, nearly all in tetrahedral semiconductors, were 0.2 eV from measured ones on average, but both in gaps of over 3.5 eV were 0.8 too high; formation energies were 0.5 eV off for Schottky and Frenkel pairs, nearly all in halides, and a like calculation of neutral oxygen vacancies was 0.8 eV off."}, "notes": ["Charges from +4 to +1 were calculated, in a supercell of 80 atoms whose images lie 10.1 Å apart. There, at one mean-value k-point, away from Γ, VASP relaxed 18 defect structures with PBEsol, and then, with r²SCAN, the best at each charge that the defect held. A relaxation stops, often at its first step in the second functional, once it is predicted to gain under 4 meV more in the first or 8 meV in the second, and that gain is counted. One that runs out of steps may have up to 50 meV left. The size correction (after Kumagai and Oba) uses a static permittivity of 11.2 to 14.6 by axis.", "Only the nearest neighbours are listed, so longer bonds may be left out.", "The remaining notes are on the crystal's structure and ground state.", "Pr is calculated as trivalent, with its 4f electrons held in the core, so their moment and levels are left out. Its PAW file is pslibrary's, regenerated with an added f projector that was set by agreement with VASP.", "Pr's filled 4f level can really lie above the anions' bands, and narrow the gap greatly.", "The gap in r²SCAN is usually too narrow, unless a real 4f level lies inside it."], "caution": "Some of these results are doubtful; see the notes after them.", "structure": {"cell": {"a": 5.799, "b": 5.074, "c": 8.178}, "sites": [["Pr", "4c", 0.2428, 0.25, 0.0846], ["B", "4c", 0.0837, 0.25, 0.7384], ["O", "4c", 0.0992, 0.25, 0.5717], ["O", "8d", 0.0878, 0.0167, 0.8234]], "relaxed_in": "r²SCAN", "starting_structure": "a calculated one from the Materials Project"}, "values": {"stable_charges": null, "transition_levels": null, "formation_energy_with_fermi_level_at_valence_band_top_eV": null, "formation_energy_with_fermi_level_in_mid_gap_eV": null}, "ground_state": {"method": "r²SCAN", "program": "our DFT code", "energy_above_hull_meV_per_atom": 0, "magnetic_order_without_4f_moments": "none"}, "notes_on_the_results": {"notes": ["The band edges are HSE06's, by our DFT code, 6.3 eV apart. Aligned by the mean electrostatic potential, HSE06's valence-band top lies 0.80 eV below r²SCAN's, and its conduction-band bottom 0.31 eV above r²SCAN's, whose gap is 5.24 eV with the supercell's settings. The 4f electrons of Pr are held in the core, so any band edge, level or trapping that they would bring is left out. Unless it is said below, a deep level stays put while those edges move, so its depth changes by that edge's shift.", "The defect's levels aren't settled, since at a charge of +3, +2 and +1 a run didn't finish or didn't settle.", "The study goes on without counting those runs of the defect, so none of the numbers below is settled. That leaves no calculated state at a charge of +1, though one there may be stable. It may lie far lower, so any formation energy below may be far too high, and any charge beyond those that were calculated is a guess. As the Fermi level rises through the gap, the defect's charge goes from +3 to +2, then +1, then 0. (+3/+2) lies 0.01 eV above the valence-band top and 6.33 eV below the conduction-band bottom. (+2/+1) isn't settled: at a charge of +1, a state that holds its electron may be missing. (+1/0) isn't settled: at a charge of +1, a state that holds its electron may be missing. It isn't known whether the defect can turn negative.", "At a charge of +3, it has 6 O at 1.71 to 2.75 Å, where Pr had 9 O at 2.43 to 2.70 Å (of which 3 O are now 3.05 to 3.43 Å away), and lies 0.5 Å off the site, and 2 O atoms have moved 0.9 to 1.1 Å towards the defect's site. At a charge of +2, with one unpaired electron and 76% of the atoms' spin on one Cr, it has 6 O at 1.71 to 2.63 Å, where Pr had 9 O at 2.43 to 2.70 Å (of which 3 O are now 3.08 to 3.49 Å away), and lies 0.5 Å off the site, and 3 O atoms have moved 0.7 to 0.9 Å towards the defect's site.", "Formation energy, not settled: 6.92 eV with the Fermi level in mid-gap (0.57 eV at the valence-band top and 12.88 eV or less at the conduction-band bottom), under the conditions of growth that favour the defect most, with chemical potentials, counted from the elements at 0 K, of −0.18 eV for Cr and −3.89 eV for Pr, in equilibrium with solid Pr₂B₄O₉ (structure by analogy) and solid Cr₂O₃ from the Materials Project. The competing phases have Pr only as trivalent, so a real phase with another valence could raise the defect's least cost.", "At a charge of +3, +2 and +1 at least one starting structure didn't settle, or rearranged the whole cell, and is left out. Where Cr has a partly filled d or f shell, its levels are less sure, since r²SCAN misplaces such a shell. That near the valence-band top, and at so high a charge, (+3/+2) may not lie in the gap at all, given the error of the correction for the cell's size.", "The remaining notes are on the crystal's structure and ground state.", "Only estimates put some other structures of this formula higher, so one may still be lower. They rest on stored DFT results in VASP's r²SCAN, shifted by a fit to the scale of our DFT code's r²SCAN. Only the shift depends on structures that a learned potential relaxed."]}, "run_times": {"this_property": ["Our DFT code, r²SCAN single point (20 atoms, 36 k-points): 9 s on 4 vCPUs (AMD EPYC).", "Our DFT code, HSE06 single point with band energies (20 atoms, 24 k-points, bands at 1 k-point): 40 s on 16 vCPUs (AMD EPYC).", "Our DFT code, r²SCAN single point with band energies (20 atoms, 90 k-points, bands at 4 k-points): 12 s on 4 vCPUs (AMD EPYC).", "Our DFT code, r²SCAN DFPT Γ-point phonons, permittivity and Born charges with their ground state (20 atoms, 36 k-points, 144-point k-mesh for the field's response in a reduced basis): 3.3 min on 16 vCPUs (AMD EPYC).", "pydefect, finite-size charge corrections, 10 runs: 2 to 4 s each on 4 vCPUs, summing to 24 s.", "Its runs, timed or not, include those on the perfect crystal, and any on an element, but not those behind its hull of competing phases."]}}